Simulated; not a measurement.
{"formula": "Sc3AuAl3Sn2", "space_group": "P-62m", "property": "Mössbauer parameters", "of": {"nucleus": "197Au"}, "method": {"name": "r²SCAN", "program": "dft", "known_error": "Those of linear gold(I) were 11 to 38% too small, and those of square-planar gold(III) up to 1.9 mm/s off, most of all where the measured one is near zero."}, "notes": ["Spin–orbit coupling is left out, which can move the gradients at and beside Au and Sn. In our tests it moved some heavy elements' by next to nothing, and Bi's in Bi₂Se₃ by over half.", "The line was fitted to shifts from −1.47 to +2.45 mm/s, so one outside that range may be further off."], "values": {"sites": {"Au": {"isomer_shift_mm_per_s": null, "quadrupole_splitting_mm_per_s": -0.91, "Vzz_1e21_V_per_m2": -8.54, "asymmetry": 0, "Vzz_axis": "along c"}}}, "structure": {"cell": {"a": 7.08, "c": 4.15}, "sites": [["Sc", "3f", 0.3986, 0, 0], ["Au", "1a", 0, 0, 0], ["Al", "3g", 0.7675, 0, 0.5], ["Sn", "2d", "1/3", "2/3", 0.5]], "relaxed_in": "r²SCAN", "starting_structure": "a calculated one from the Alexandria database"}, "ground_state": {"method": "r²SCAN", "program": "dft", "energy_above_hull_meV_per_atom": 59, "magnetic_order": "none"}, "notes_on_the_results": {"notes": ["The parameters are for atoms at rest. Velocities are for the γ ray of 77.3 keV. The splitting has the sign of eQVzz, for the ground level's tabulated quadrupole moment Q of +547 mb (Stone, IAEA, INDC(NDS)-0833, 2021).", "At Au the isomer shift comes out as +5.11 mm/s.", "By Löwdin's projections in the DFT code, Au's d orbitals hold 9.51 electrons, and dxy + dx²−y² − (dxz + dyz)/2 − dz² is +0.03, with z along the axis of Vzz. These counts move charge from anions to cations, so they compare only between sites with like neighbours, and to about 0.03 electron. A positive imbalance makes Vzz more positive, but uneven p orbitals, which aren't counted, often outweigh it.", "The isomer shift is against a source in Pt, from the density at the nucleus by a straight line that is fitted to the measured shifts of 12 sites. It misses those by nearly a fifth of their range, so the shift isn't given as a value."]}, "run_times": {"this_property": ["r²SCAN single point with electric field gradients (9 atoms, 2,880 k-points): 1.8 min on 4 vCPUs (Intel Xeon).", "r²SCAN single point with electric field gradients on a coarser k-mesh as a check (9 atoms, 1,215 k-points): 25 s on 4 vCPUs (Intel Xeon).", "r²SCAN single point (9 atoms, 588 k-points): 27 s on 4 vCPUs (AMD EPYC).", "Together these used 11 vCPU-minutes."]}}